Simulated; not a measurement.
{"formula": "PrBi", "space_group": "Fm-3m", "property": "band gap", "method": {"name": "HSE06, without phonons or spin–orbit coupling", "program": "our DFT code", "known_error": "In our tests HSE06 closed several narrow gaps, of up to 0.3 eV, and an optical one of 0.75 eV. A zero can also be false where the real crystal has a lower symmetry."}, "notes": ["The remaining notes are on the crystal's structure and ground state.", "Pr is calculated as trivalent, with its 4f electrons held in the core, so their moment and levels are left out. Its PAW file is pslibrary's, regenerated with an added f projector that was set by agreement with VASP.", "The ground state's values with spin–orbit coupling are our DFT code's without it, plus the changes that VASP finds in r²SCAN, since our DFT code can't add it with our PAW files that hold 4f electrons in the core."], "values": {"band_gap_eV": 0.0}, "structure": {"cell": {"a": 6.521}, "sites": [["Pr", "4a", 0, 0, 0], ["Bi", "4b", 0.5, 0.5, 0.5]], "relaxed_in": "r²SCAN+rVV10", "starting_structure": "a measured one from the Crystallography Open Database"}, "ground_state": {"method": "r²SCAN+rVV10", "program": "our DFT code", "energy_above_hull_meV_per_atom": 0, "band_gap_eV": 0.0, "band_gap_with_spin_orbit_eV": 0.0, "magnetic_order_without_4f_moments": "none"}, "run_times": {"this_property": ["Our DFT code, HSE06 single point (2 atoms, 6×6×6 k-mesh): 8 s on 16 vCPUs (AMD EPYC)."]}}